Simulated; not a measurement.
{"formula": "CaMn3N3", "space_group": "P2_1/m", "property": "band gap", "method": {"name": "HSE06, without phonons or spin–orbit coupling", "program": "dft", "known_error": "In our tests HSE06 left no gap in two magnets that are measured to have one of about 1 eV or more."}, "notes": ["The calculation keeps the crystal's symmetry, so it could miss a gap that needs orbitals or charges to order, or atoms to pair.", "The remaining notes are on the crystal's structure and ground state.", "r²SCAN can give a metal moments that are too large, or that the real one lacks, and can choose the wrong order.", "r²SCAN's large moments on Mn made several metals' volumes over 5% too large in our tests."], "caution": "The crystal's structure or ground state is in some doubt; see the notes after the results.", "values": {"band_gap_eV": 0.0}, "structure": {"cell": {"a": 7.544, "b": 3.078, "c": 7.935, "beta": 118.48}, "sites": [["Ca", "2e", 0.1029, 0.25, 0.3735], ["Mn", "2e", 0.3195, 0.25, 0.8379], ["Mn", "2e", 0.507, 0.25, 0.3501], ["Mn", "2e", 0.8192, 0.25, 0.9341], ["N", "2e", 0.0867, 0.25, 0.8976], ["N", "2e", 0.6507, 0.25, 0.6527], ["N", "2e", 0.7608, 0.25, 0.3403]], "relaxed_in": "r²SCAN", "starting_structure": "a calculated one from the Alexandria database"}, "ground_state": {"method": "r²SCAN", "program": "dft", "energy_above_hull_meV_per_atom": 0, "band_gap_eV": 0.0, "magnetic_order": "antiferromagnetic"}, "notes_on_the_results": {"notes": ["The remaining notes are on the crystal's structure and ground state.", "The crystal's relaxation moved far from the starting structure.", "Without a U, r²SCAN may turn an insulating nitride with moments into a metal: in our tests HSE06 opened a gap of over 0.3 eV in 12 of 40 such metals."]}, "run_times": {"this_property": ["HSE06 single point with band energies, 2 runs (14 atoms, 108 k-points, bands at 9 k-points, spin-polarised): 90 s to 2.0 min each on 16 vCPUs.", "PBEsol+U single point, 2 runs (14 atoms, 20 k-points, spin-polarised): 7 to 9 s each on 4 vCPUs (AMD EPYC).", "PBEsol+U search for the lowest filling of the orbitals (14 atoms, 20 k-points, spin-polarised, light settings): 12 s on 4 vCPUs (AMD EPYC).", "Together these used 57 vCPU-minutes."]}}